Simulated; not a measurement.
{"formula": "Hf6Zn5Ga", "space_group": "Immm", "property": "relaxed structure and formation energy", "method": {"name": "r²SCAN", "program": "dft", "known_error": "On alloys and other crystals with few anions or none in our tests, it missed measured formation enthalpies by 0.05 eV per atom and volumes by 1.5% on average. Its competing phases and elements may have used any of our builds. Put on one zero, their energies agreed within 0.13 meV per atom in nine of ten, but about one magnetic run in fifty ended in another state."}, "notes": ["A learned potential took the relaxation's first steps, and DFT finished it. No distortion of lower symmetry was looked for, except any that an order of spins or orbitals brings, so the crystal may be unstable against one.", "The values with spin–orbit coupling rest on a further run, with no atom moved. All the others leave it out.", "The hull is built from a list of measured and predicted phases of these elements, in the same method. Most of those were relaxed by a learned potential and then loosely by DFT, which in a few left the potential's cell as it was.", "In our tests the cohesive energies of 22 transition metals missed by 0.4 eV per atom on average, and a compound carries its elements' errors in proportion.", "The states at the Fermi level are averaged over about 0.1 eV.", "A label such as Hf1 counts that element's sites, in the structure's order.", "The formation energy is relative to hcp Hf, hcp Zn and α-Ga.", "Our list of phases has no other structure of this formula, so none was compared."], "structure": {"cell": {"a": 4.659, "b": 6.533, "c": 13.971}, "sites": [["Hf", "4g", 0, 0.2492, 0], ["Hf", "8l", 0, 0.2503, 0.3333], ["Zn", "2b", 0, 0.5, 0.5], ["Zn", "4i", 0, 0, 0.1669], ["Zn", "4j", 0.5, 0, 0.3304], ["Ga", "2c", 0.5, 0.5, 0]], "relaxed_in": "r²SCAN", "before_relaxation": {"source": "a calculated one from the Alexandria database", "space_group": "Immm", "cell": {"a": 4.682, "b": 6.603, "c": 14.049}, "sites": [["Hf", "4g", 0, 0.2492, 0], ["Hf", "8l", 0, 0.2503, 0.3333], ["Zn", "2b", 0, 0.5, 0.5], ["Zn", "4i", 0, 0, 0.1669], ["Zn", "4j", 0.5, 0, 0.3306], ["Ga", "2c", 0.5, 0.5, 0]]}}, "values": {"formation_energy_eV_per_atom": -0.26, "energy_above_hull_meV_per_atom": 52, "cohesive_energy_eV_per_atom": 4.29, "band_gap_eV": 0.0, "states_at_fermi_level_per_eV_per_atom": 0.41, "unenhanced_sommerfeld_coefficient_mJ_per_K2_per_mol_of_atoms": 0.96, "density_g_per_cm3": 11.46, "volume_Å3_per_atom": 17.72, "magnetic_order": "none", "formation_energy_with_spin_orbit_eV_per_atom": -0.261, "band_gap_with_spin_orbit_eV": 0.0, "states_at_fermi_level_with_spin_orbit_per_eV_per_atom": 0.43, "dimensions_of_bonding": 3, "is_polar": false, "nearest_neighbours_Å": {"Hf–Zn": 2.81, "Hf–Ga": 2.85}, "neighbours": {"Hf1": "6 Zn (4 at 2.84 and 2 at 2.88 Å), 2 Ga at 2.85 Å and 6 Hf (1 at 3.26, 1 at 3.28 and 4 at 3.29 Å)", "Hf2": "7 Zn (1 at 2.81, 4 at 2.84 and 2 at 2.85 Å), 1 Ga at 2.85 Å and 6 Hf (1 at 3.26, 1 at 3.27 and 4 at 3.29 Å)", "Zn1": "8 Hf at 2.84 Å, 2 Ga at 3.27 Å and 4 Zn at 3.30 Å", "Zn2": "8 Hf at 2.84 Å and 6 Zn (2 at 3.26, 2 at 3.27 and 2 at 3.30 Å)", "Zn3": "8 Hf (2 at 2.81, 4 at 2.85 and 2 at 2.88 Å), 4 Zn (2 at 3.26 and 2 at 3.27 Å) and 2 Ga at 3.32 Å", "Ga": "8 Hf at 2.85 Å and 6 Zn (2 at 3.27 and 4 at 3.32 Å)"}, "lowest_mixture_of_other_formulas": [{"formula": "Hf6Zn7", "space_group": "R-3m", "share_of_atoms": 0.767, "formation_energy_eV_per_atom": -0.256, "structure_is_from": "OQMD"}, {"formula": "Hf5Ga3", "space_group": "P6_3/mcm", "share_of_atoms": 0.222, "formation_energy_eV_per_atom": -0.513, "structure_is_from": "the Materials Project"}, {"formula": "Hf2Zn", "space_group": "I4/mmm", "share_of_atoms": 0.01, "formation_energy_eV_per_atom": -0.202, "structure_is_from": "the Materials Project"}], "energy_above_that_mixture_meV_per_atom": 52}, "notes_on_the_results": {"notes": ["No lower state came from starting with parallel spins."]}, "run_times": {"relaxation_and_ground_state": ["The learned potential PET-MAD, first guess at the structure, which DFT may not use (12 atoms): 14 s on 4 vCPUs (AMD EPYC).", "r²SCAN single point, 4 runs (12 atoms): from 24 s (144 k-points, spin-polarised, light settings) to 49 s (48 k-points, spin-polarised) on 4 vCPUs (Intel Xeon), summing to 2.4 min.", "r²SCAN single point (12 atoms, 432 k-points): 8 s on 16 vCPUs (AMD EPYC).", "r²SCAN relaxation (12 atoms, 200 k-points, 6 steps): 10 s on 16 vCPUs (AMD EPYC).", "r²SCAN single point with band energies (12 atoms, 192 k-points, bands at 175 k-points): 11 s on 16 vCPUs (AMD EPYC).", "r²SCAN single point with density of states (12 atoms, 135 k-points, 1,080-point k-mesh for the density of states): 10 s on 16 vCPUs (AMD EPYC).", "r²SCAN+SOC single point with density of states (12 atoms, 135 k-points, 1,080-point k-mesh for the density of states): 49 s on 16 vCPUs (AMD EPYC).", "Together these used 34 vCPU-minutes."]}}